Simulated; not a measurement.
{"formula": "Y5Mg4Hf", "space_group": "P4/mmm", "property": "magnetic moments under pressure", "method": {"name": "r²SCAN, from cells of slightly less and more volume with the shape and atoms relaxed, at 0 K", "program": "dft", "known_error": "In our tests of r²SCAN on three strongly magnetic metals, the net moment's fall with pressure was within 12% of the measured one in two of them, but three times too small in YFe₂, and in 29 crystals whose d ln m/d ln V was 1 or more, another meta-GGA found no magnetic order in half, and typically differed by a factor of two in the rest."}, "notes": ["The values leave out spin–orbit coupling."], "caution": "The crystal's structure or ground state is in some doubt; see the notes after the results.", "structure": {"cell": {"a": 3.609, "c": 21.162}, "sites": [["Y", "1a", 0, 0, 0], ["Y", "2g", 0, 0, 0.1938], ["Y", "2g", 0, 0, 0.3987], ["Mg", "2h", 0.5, 0.5, 0.0971], ["Mg", "2h", 0.5, 0.5, 0.2939], ["Hf", "1d", 0.5, 0.5, 0.5]], "relaxed_in": "r²SCAN", "starting_structure": "a calculated one from the Alexandria database"}, "values": {"log_moment_slope_with_log_volume": -0.18, "hydrostatic_bulk_modulus_GPa": 46.6}, "ground_state": {"method": "r²SCAN", "program": "dft", "energy_above_hull_meV_per_atom": 62, "magnetic_order": "ferromagnetic", "kind_of_order_is_decided_in_this_method": false}, "notes_on_the_results": {"notes": ["With 2% less and more volume (steps of 0.02 in ln V), and the shape and atoms relaxed, in the same magnetic order, the pressure changes by +0.96 and −0.90 GPa, which is a bulk modulus of 46.6 GPa. Each 1% of volume changes a by 0.28% and c by 0.43%.", "The integral of the spin density's size, which is 0.09 μB per atom, changes by +0.48% when squeezed and by −0.26% when stretched, so d ln m/d ln V is −0.18. The net moment changes by +0.013 and −0.011 μB per formula unit.", "The remaining notes are on the crystal's structure and ground state.", "The magnetic order is undecided, since the lowest states are too close to rank with confidence. DFT often gives a metal weak moments that the real one lacks, so this one's may not be real."]}, "run_times": {"this_property": ["r²SCAN relaxation in a fixed cell, 5 runs (10 atoms, 392 k-points, spin-polarised): from 25 s (1 step) to 2.2 min (3 steps) on 16 vCPUs (Intel Xeon), summing to 5.6 min."]}}